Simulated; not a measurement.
{"formula": "MgZnO2", "space_group": "P3m1", "property": "point defect", "of": {"defect": "interstitial H"}, "method": {"name": "r²SCAN supercell at one k-point, searched from several starting structures in PBEsol, corrected for its size, and set against HSE06's band edges", "program": "VASP 6.6.1, with our DFT code for the band edges and the permittivity, and pydefect 0.10.1 for the correction", "known_error": "Hydrogen's levels were 0.07 eV from measured ones on average in eight semiconductors, though in wide gaps it came out deep where a shallow state is also seen; formation energies were 0.5 eV off for Schottky and Frenkel pairs, nearly all in halides, and a like calculation of neutral oxygen vacancies was 0.8 eV off."}, "notes": ["Charges from +1 to −1 were calculated, in a supercell of 72 atoms whose images lie 9.8 Å apart. There, at one mean-value k-point, away from Γ, VASP relaxed 13 defect structures with PBEsol, and then, with r²SCAN, the best at each charge that the defect held. A relaxation stops, often at its first step in the second functional, once it is predicted to gain under 4 meV more in the first or 8 meV in the second, and that gain is counted. One that runs out of steps may have up to 50 meV left. The size correction (after Kumagai and Oba) uses a static permittivity of 7.0 to 7.5 by axis.", "The remaining notes are on the crystal's structure and ground state.", "The gap of an oxide of Zn, Cd, In or tetravalent Sn in r²SCAN is often half the real one."], "caution": "Some of these results are doubtful; see the notes after them.", "values": {"host_band_gap_eV": 3.54, "stable_charges": [1, -1], "further_charges_may_be_stable": true, "transition_levels": [{"charges": "+1/-1", "above_valence_band_eV": 3.44, "below_conduction_band_eV": 0.1}], "formation_energy_with_fermi_level_at_valence_band_top_eV": {"+1": -0.94, "-1": 5.93}, "formation_energy_with_fermi_level_in_mid_gap_eV": 0.82, "growth_for_these_energies": {"favours_the_defect": "most", "chemical_potentials_from_elements_at_0_K_eV": {"H": -0.71}, "in_equilibrium_with": ["H₂ gas at 1000 K and 1 bar"]}}, "structure": {"cell": {"a": 3.261, "c": 5.128}, "sites": [["Mg", "1a", 0, 0, 0], ["Zn", "1b", "1/3", "2/3", 0.4939], ["O", "1a", 0, 0, 0.6131], ["O", "1b", "1/3", "2/3", 0.1078]], "relaxed_in": "r²SCAN", "starting_structure": "a calculated one from the Materials Project"}, "ground_state": {"method": "r²SCAN", "program": "our DFT code", "energy_above_hull_meV_per_atom": 53, "magnetic_order": "none"}, "notes_on_the_results": {"notes": ["Aligned by the mean electrostatic potential, HSE06's valence-band top lies 0.92 eV below r²SCAN's, and its conduction-band bottom 0.30 eV above r²SCAN's, whose gap is 2.31 eV with the supercell's settings. Unless it is said below, a deep level stays put while those edges move, so its depth changes by that edge's shift.", "The level (+1/−1) takes more than one electron at once, but there the charge 0 lies 0.02 eV higher by a hydrogen-like estimate, so near that a negative U isn't shown.", "At a charge of +1, it has 1 O at 0.96 Å, and one Zn atom has moved 0.8 Å away from it. At a charge of −1, it has 3 Mg at 1.92 Å.", "H₂ is taken as no richer than at 1000 K and 1 bar, and all else is at 0 K. Steam and hydrogen's other gaseous compounds are counted only as solids at 0 K, so in a crystal that hydrogen reduces easily the true formation energy is higher. With the Fermi level less than 0.94 eV above the valence-band top its energy is below zero, so it would form until it had pushed the Fermi level back.", "The level (+1/−1) lies inside r²SCAN's own conduction band, and would leave the gap if it moved with that edge to HSE06's. The level (+1/−1) lies so near the conduction-band bottom that the charge −1 may not be stable. Only its likeliest places were calculated, so a lower one may have been missed. Only the nearest neighbours are listed, so longer bonds may be left out. HSE06 often makes so wide a gap too narrow, by a few tenths of an eV or, in the widest, by over 2 eV, so levels may lie further from one edge or both than is given, and one just inside the true gap may be missed. The edges' error also passes into the formation energies of charged states, and of those with a shallow or localised carrier.", "Another form of this crystal is 3 meV per atom lower, so this one may be unstable to a distortion that this supercell can't hold."]}, "run_times": {"this_property": ["Our DFT code, r²SCAN single point (4 atoms, 240 k-points): 5 s on 4 vCPUs (AMD EPYC).", "Our DFT code, HSE06 single point (4 atoms, 240 k-points): 8 s on 16 vCPUs (AMD EPYC).", "Our DFT code, r²SCAN single point with band energies (4 atoms, 450 k-points, bands at 4 k-points): 6 s on 4 vCPUs (AMD EPYC).", "Our DFT code, r²SCAN DFPT Γ-point phonons, permittivity and Born charges with their ground state (4 atoms, 384 k-points, further k-points of its own for the field's response): 30 s on 4 vCPUs (Intel Xeon Platinum 8488C).", "pydefect, finite-size charge corrections, 13 runs: 2 to 3 s each on 4 vCPUs, summing to 32 s.", "Its runs, timed or not, include those on the perfect crystal, and any on an element, but not those behind its hull of competing phases."]}}